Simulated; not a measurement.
{"formula": "Sc4O", "space_group": "Cmce", "property": "surface energy and work function", "of": {"face": "(0 1 0)", "termination": "Sc, with Sc at 1.11 Å and O at 1.92 Å beneath it as cut"}, "method": {"name": "r²SCAN on a slab", "program": "dft", "known_error": "In our r²SCAN tests on four faces of Fe and Ni, work functions were 0.25 to 1.0 eV too low, and Fe's mean surface energy matched measurement; other magnets' are untested."}, "notes": ["The slab was started in the crystal's magnetic order, and no other was tried at the face.", "The surface stress is rough: in our test on one face of a metal, it went from 0.8 to 1.9 N/m with the mesh and the thickness.", "The cut breaks 35.3 Sc–Sc (3.24 to 3.39 Å) bonds per nm², for the two new faces together.", "The slab is bare and stoichiometric. A learned potential (PET-OMat) chose its cut and starting positions, from which r²SCAN relaxed it. A reconstruction may have been missed, and no other thickness was tried.", "The remaining notes are on the crystal's structure and ground state.", "r²SCAN can give a metal moments that are too large, or that the real one lacks, and can choose the wrong order."], "caution": "The crystal's structure or ground state is in some doubt; see the notes after the results.", "values": {"surface_energy_J_per_m2": 1.31, "work_function_eV": 3.49, "tensile_surface_stress_averaged_over_directions_N_per_m": 0.4, "outer_atoms_move_out_from_slab_middle_A": {"Sc": -0.07}}, "structure": {"cell": {"a": 6.4, "b": 11.4, "c": 5.305}, "sites": [["Sc", "8e", 0.25, 0.0706, 0.25], ["Sc", "8f", 0, 0.1681, 0.7818], ["O", "4a", 0, 0, 0]], "relaxed_in": "r²SCAN", "starting_structure": "a calculated one from the Alexandria database", "slab": {"atoms": 20, "thickness_A": 11.4, "surface_cell": {"a": 5.31, "b": 6.4, "gamma": 90.0}}}, "ground_state": {"method": "r²SCAN", "program": "dft", "energy_above_hull_meV_per_atom": 20, "magnetic_order": "ferromagnetic", "kind_of_order_is_decided_in_this_method": false}, "notes_on_the_results": {"notes": ["The remaining notes are on the crystal's structure and ground state.", "The magnetic order is undecided, since the lowest states are too close to rank with confidence."]}, "run_times": {"this_property": ["The learned potential PET-OMat, first guess at the structure, which DFT may not use (10 atoms): 7 s on 4 vCPUs (AMD EPYC).", "The learned potential PET-OMat, screening and relaxations of candidate slabs, 4 runs (at most 96 atoms): from 30 s (1 face) to 2.1 min (12 faces) on 16 vCPUs, summing to 4.2 min.", "r²SCAN relaxation in a fixed cell, 5 runs (spin-polarised, cell with vacuum): from 56 s (20 atoms, 42 k-points, 5 steps) to 7.3 min (40 atoms, 24 k-points, 6 steps) on 16 vCPUs (AMD EPYC), summing to 20 min.", "r²SCAN single point, 10 runs (spin-polarised): from 34 s (10 atoms, 1,053 k-points) to 7.3 min (40 atoms, 55 k-points, cell with vacuum) on 16 vCPUs (AMD EPYC), summing to 30 min.", "Together these used 14 vCPU-hours.", "These runs were for 5 cuts of its faces together."]}}